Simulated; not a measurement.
{"formula": "LiYO2", "space_group": "Pnma", "property": "effective masses", "method": {"name": "r²SCAN without spin–orbit coupling or phonons, as the bare bands' conductivity masses, averaged over each edge's carriers at 300 K", "program": "The DFT code and BoltzTraP2 26.3.1", "known_error": "We have no test on bands as narrow as its holes', whose masses depend strongly on the functional, and whose real carriers often hop as small polarons, while in our tests the electrons' masses of 12 semiconductors were 8% off HSE06's."}, "notes": ["A carrier's mass is the harmonic mean over directions.", "The distance to the next band is the least at one k-point, among the states within 0.1 eV of the edge.", "Coordinates of k are in the reciprocal axes of the conventional cell.", "The remaining notes are on the crystal's structure and ground state.", "The gap in r²SCAN is typically 20 to 30% too narrow, by our tests."], "structure": {"cell": {"a": 11.147, "b": 3.372, "c": 5.266}, "sites": [["Li", "4c", 0.0668, 0.25, 0.0956], ["Y", "4c", 0.3597, 0.25, 0.0449], ["O", "4c", 0.0268, 0.25, 0.7421], ["O", "4c", 0.2051, 0.25, 0.3058]], "relaxed_in": "r²SCAN", "starting_structure": "a calculated one from the Open Quantum Materials Database"}, "values": {"electron_mass_mₑ": 1.1, "electron_masses_by_direction_mₑ": {"along b": 0.59, "along c": 1.3, "along a": 3.0}, "electron_density_of_states_mass_mₑ": 1.2, "effective_density_of_conduction_states_at_300_K_per_cm3": 3.2e+19, "conduction_bottom_at": "Γ", "distance_to_the_next_conduction_band_eV": 0.0, "hole_mass_mₑ": 3.8, "hole_masses_by_direction_mₑ": {"along a": 2.9, "along b": 3.9, "along c": 5.1}, "hole_density_of_states_mass_mₑ": 5.9, "effective_density_of_valence_states_at_300_K_per_cm3": 3.6e+20, "valence_top_at": "near k = (0, 0, 0.13)", "distance_to_the_next_valence_band_eV": 0.0}, "ground_state": {"method": "r²SCAN", "program": "dft", "energy_above_hull_meV_per_atom": 0, "magnetic_order": "none"}, "run_times": {"this_property": ["r²SCAN single point with band energies, 3 runs (16 atoms, 48 k-points): from 9 s (bands at 1 k-point) to 24 s (bands at 63 k-points) on 4 vCPUs (Intel Xeon), summing to 48 s.", "r²SCAN single point with band energies, 4 runs (16 atoms, 48 k-points): from 5 s (bands at 253 k-points) to 20 s (bands at 277 k-points) on 16 vCPUs, summing to 52 s.", "BoltzTraP2, band interpolation and Boltzmann transport (16 atoms, 10 bands, 625 irreducible k-points): 21 s on 4 vCPUs (AMD EPYC).", "Together these used 18 vCPU-minutes."]}}